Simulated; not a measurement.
{"formula": "La4Ni3O10", "space_group": "I4/mmm", "property": "relaxed structure and formation energy", "method": {"name": "r²SCAN", "program": "dft", "known_error": "On oxides and halides in our tests, it missed measured formation enthalpies by 0.07 eV per atom and volumes by 1% on average."}, "notes": ["A learned potential took the relaxation's first steps, and DFT finished it. No distortion of lower symmetry was looked for, except any that an order of spins or orbitals brings, so the crystal may be unstable against one.", "The hull is built from a list of measured and predicted phases of these elements, in the same method. Most of those were relaxed by a learned potential and then loosely by DFT, which in a few left the potential's cell as it was.", "In our tests the cohesive energies of 22 transition metals missed by 0.4 eV per atom on average, and a compound carries its elements' errors in proportion.", "The states at the Fermi level are averaged over about 0.1 eV.", "A label such as La1 counts that element's sites, in the structure's order.", "The formation energy is relative to double hcp La, ferromagnetic fcc Ni and O₂ molecules.", "A real form can lie above another if it is made at high pressure or temperature. DFT can also misrank two forms, as r²SCAN puts rutile above anatase, and hcp Co above bcc.", "Without a U, r²SCAN can turn an insulating oxide or halide with moments into a metal.", "r²SCAN can give a metal moments that are too large, or that the real one lacks, and can choose the wrong order."], "caution": "Some of these results are doubtful; see the notes after them.", "values": {"formation_energy_eV_per_atom": -2.683, "energy_above_hull_meV_per_atom": 10, "cohesive_energy_eV_per_atom": 6.1, "band_gap_eV": 0.0, "states_at_fermi_level_per_eV_per_atom": 0.09, "unenhanced_sommerfeld_coefficient_mJ_per_K2_per_mol_of_atoms": 0.22, "density_g_per_cm3": 7.23, "volume_Å3_per_atom": 12.05, "magnetic_order": "ferrimagnetic", "kind_of_order_is_decided_in_this_method": false, "net_moment_μB_per_formula_unit": 0.87, "dimensions_of_bonding": 3, "is_polar": false, "nearest_neighbours_Å": {"Ni–O": 1.9, "La–O": 2.39}, "neighbours": {"La1": "9 O (1 at 2.39, 4 at 2.53 and 4 at 2.76 Å)", "La2": "12 O (4 at 2.68, 4 at 2.71 and 4 at 2.78 Å) [LaO₁₂ cuboctahedron]", "Ni1": "6 O (2 at 1.90 and 4 at 1.91 Å) [NiO₆ octahedron]", "Ni2": "6 O (4 at 1.91, 1 at 1.99 and 1 at 2.15 Å) [NiO₆ octahedron, uneven bonds]", "O1, O2 and O4": "2 Ni at 1.90 to 1.99 Å (179 to 180° apart) and 4 La at 2.53 to 2.78 Å", "O3": "1 Ni at 2.15 Å and 5 La (1 at 2.39 and 4 at 2.76 Å)"}, "shortest_distances_of_other_pairs_Å": {"La–Ni": 3.17, "La–La": 3.66, "Ni–Ni": 3.83}, "lowest_mixture_of_other_formulas": [{"formula": "La3Ni2O7", "space_group": "Cmcm", "share_of_atoms": 0.706, "formation_energy_eV_per_atom": -2.772, "structure_is_from": "the Materials Project"}, {"formula": "LaNiO3", "space_group": "R-3c", "share_of_atoms": 0.294, "formation_energy_eV_per_atom": -2.488, "structure_is_from": "the Materials Project"}], "energy_above_that_mixture_meV_per_atom": 6}, "measured": ["Measured at an unlisted temperature, in space group Cmce: a = 5.413 Å, b = 27.960 Å and c = 5.462 Å (Ling et al., Journal of Solid State Chemistry 152, 517, 2000; COD 1521522). The relaxed volume is 0.8% smaller. The relaxed crystal is more symmetric than the measured one: its cell's shape differs by strains of up to 0.6%, and its atoms are displaced by up to 0.24 Å. The measured crystal has twice as many atoms in its primitive cell.", "Measured on La4Ni3O10 (Fmmm): density 7.16 g/cm³ (powder, 298 K, from literature cell parameters, X-ray density).", "Measured on La4Ni3O10 (Cmce): volume 12.16 Å³/atom (diffraction)."], "structure": {"cell": {"a": 3.83, "c": 27.941}, "sites": [["La", "4e", 0, 0, 0.3018], ["La", "4e", 0, 0, 0.433], ["Ni", "2a", 0, 0, 0], ["Ni", "4e", 0, 0, 0.1393], ["O", "4c", 0, 0.5, 0], ["O", "4e", 0, 0, 0.0681], ["O", "4e", 0, 0, 0.2163], ["O", "8g", 0, 0.5, 0.1389]], "relaxed_in": "r²SCAN", "before_relaxation": {"source": "a calculated one from the Materials Project", "space_group": "I4/mmm", "cell": {"a": 3.873, "c": 28.006}, "sites": [["La", "4e", 0, 0, 0.3014], ["La", "4e", 0, 0, 0.4328], ["Ni", "2a", 0, 0, 0], ["Ni", "4e", 0, 0, 0.1403], ["O", "4c", 0, 0.5, 0], ["O", "4e", 0, 0, 0.0686], ["O", "4e", 0, 0, 0.2171], ["O", "8g", 0, 0.5, 0.1398]]}}, "notes_on_the_results": {"notes": ["In r²SCAN+U the crystal comes out ferromagnetic instead.", "The crystal lies 10 meV per atom above another structure of this formula, a measured one (COD 1521522) in space group Cmce. That structure has a formation energy of −2.693 eV per atom and 12.2 Å³ per atom, and is listed with 34 atoms in its primitive cell. On its own mesh of k-points, that structure's gap is zero in r²SCAN (a full calculation may find another magnetic order, and a gap that differs by about 1 eV).", "The relaxed crystal is itself among the listed phases, one from the Materials Project, and the Materials Project or the COD lists a sample in its space group.", "The magnetic order is undecided, since most of the net moment is that of Ni spins, alone or in chains or layers, on which the other spins' couplings largely cancel, and no order was obtained that differs only in that these alternate.", "The Ni ions lie on a symmetry axis and, by a rough count from the net moment, may have their d level partly filled, and no run started from a Jahn–Teller distortion that alternates from ion to ion. So r²SCAN could have missed a gap that needs such a distortion, or an order of the orbitals or charges.", "In its magnetic order, a distortion shifts atoms by up to 0.02 Å, which is averaged out in the structure that is given. Before that averaging, half of Ni2 has 6 O (4 at 1.91, 1 at 1.98 and 1 at 2.13 Å) and half has 6 O (4 at 1.91, 1 at 2.00 and 1 at 2.17 Å)."]}, "run_times": {"relaxation_and_ground_state": ["r²SCAN single point, 7 runs (17 atoms): from 12 s (144 k-points, light settings) to 80 s (144 k-points, spin-polarised, light settings) on 4 vCPUs (AMD EPYC), summing to 5.1 min.", "r²SCAN single point, 12 runs (spin-polarised): from 19 s (34 atoms, 72 k-points, light settings) to 6.7 min (68 atoms, 144 k-points, light settings) on 16 vCPUs, summing to 17 min.", "r²SCAN relaxation, 2 runs (17 atoms, 200 k-points, spin-polarised, 8 steps): 88 s to 2.8 min each on 16 vCPUs (AMD EPYC).", "r²SCAN single point with band energies (17 atoms, 484 k-points, bands at 119 k-points, spin-polarised): 2.0 min on 16 vCPUs (Intel Xeon).", "Together these used 6.5 vCPU-hours."]}}